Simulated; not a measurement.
{"formula": "MgMoF6", "space_group": "C2/m", "property": "magnetic ordering temperature, exchange couplings and magnons", "method": {"name": "r²SCAN+U+rVV10 (U = 2.7 eV on Mo) fit to collinear orders' energies, with a classical Monte Carlo", "program": "The DFT code and UppASD 6.0.2", "known_error": "On oxides and fluorides with a U it was mostly too low, and came within a quarter of the measured ordering temperature for 7 of 9 in our first test but only 1 of 11 in a second, where it gave 0.1 to 2 times the measured one, and it was far too high for a ferromagnetic iodide."}, "notes": ["The couplings are from the energies of collinear orders, with the relaxed crystal held. 20 runs were made, in cells of up to 32 atoms. The k-meshes have 30 to 60 points.", "The magnons are from linear spin-wave theory without anisotropy.", "The Curie–Weiss temperature is much rougher than an ordering temperature, and can have the wrong sign where couplings compete.", "A coupling's neighbours are the number of such pairs that an atom of its first site has, on average.", "With the same couplings, quantum spins S would have mean-field and Curie–Weiss temperatures (S + 1)/S times as large as these classical ones.", "With a U the couplings and magnons may still be too strong. Classical spins order too low, which can hide that in the temperature.", "The remaining notes are on the crystal's structure and ground state.", "r²SCAN+U+rVV10 can choose the wrong magnetic order, or give one to a crystal that really has none."], "caution": "The crystal's structure or ground state is in some doubt; see the notes after the results.", "structure": {"cell": {"a": 5.009, "b": 8.136, "c": 5.009, "beta": 102.42}, "sites": [["Mg", "2a", 0, 0, 0], ["Mo", "2d", 0, 0.5, 0.5], ["F", "4i", 0.2526, 0, 0.7493], ["F", "8j", 0.2489, 0.3492, 0.7474]], "relaxed_in": "r²SCAN+U+rVV10 (U = 2.7 eV on Mo)", "starting_structure": "a calculated one from the Alexandria database"}, "values": {"neel_temperature_K": 2.3, "mean_field_temperature_K": 3.3, "curie_weiss_temperature_K": -4.2, "model_keeps_the_order": true, "magnon_bandwidth_meV": 1.0, "fastest_magnon_speed_km_per_s": 0.54, "slowest_magnon_speed_km_per_s": 0.24, "mean_spins_with_what_they_induce_μB": {"Mo": 2.0}, "chief_couplings": [{"pair": "Mo–Mo", "distance_Å": 4.78, "neighbours": 4, "spins": "opposed", "J_meV": -0.19}, {"pair": "Mo–Mo", "distance_Å": 5.01, "neighbours": 4, "spins": "half opposed", "J_meV": -0.07}, {"pair": "Mo–Mo", "distance_Å": 6.28, "neighbours": 2, "spins": "opposed", "J_meV": -0.05}, {"pair": "Mo–Mo", "distance_Å": 6.52, "neighbours": 4, "spins": "parallel", "J_meV": 0.0}, {"pair": "Mo–Mo", "distance_Å": 7.3, "neighbours": 4, "spins": "parallel", "J_meV": 0.0}]}, "ground_state": {"method": "r²SCAN+U+rVV10", "program": "dft", "energy_above_hull_meV_per_atom": 59, "magnetic_order": "antiferromagnetic"}, "notes_on_the_results": {"notes": ["They are fitted to E = −Σ J e·e over pairs of unit vectors, so a positive J favours parallel spins. There are 7 couplings, out to 7.8 Å, which take in those of longer bonds. Of the couplings, 1 is too small to tell from none, and taken as none. The fit misses the energies by 0.00 meV per spin, where those energies span 0.98 meV per spin.", "All of one atom's couplings add up to: Mo +0.86 meV. In such a sum each counts as positive where it favours this order. In the model, parallel spins lie 0.98 meV per spin above this order, with the structure held.", "In the model this order is stable against every small turn, so no spiral, canting or other order lies lower.", "The remaining notes are on the crystal's structure and ground state.", "The crystal lies 59 meV per atom above another structure of this formula, one from the Materials Project in space group R-3.", "The gap in r²SCAN+U+rVV10 may be too narrow, but a U on Mo or W can also open a gap in a crystal that is really a metal."]}, "run_times": {"this_property": ["r²SCAN+U+rVV10 single point, 6 runs (16 atoms, spin-polarised): from 20 s to 27 s (both of those: 48 k-points) on 4 vCPUs (Intel Xeon), summing to 2.3 min.", "r²SCAN+U+rVV10 single point, 14 runs (spin-polarised): from 5 s (16 atoms, 60 k-points) to 36 s (32 atoms, 36 k-points) on 16 vCPUs, summing to 4.5 min.", "UppASD, classical Heisenberg Monte Carlo temperature scan with the model's ground state and spin waves (2 spins and 18 couplings per cell, supercells of some thousands of spins): 15 s on 16 vCPUs (Intel Xeon).", "Together these used 84 vCPU-minutes."]}}